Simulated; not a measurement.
{"formula": "MoPd6Cu", "space_group": "P4/mmm", "property": "relaxed structure and formation energy", "method": {"name": "r²SCAN", "program": "dft", "known_error": "On alloys and other crystals with few anions or none in our tests, it missed measured formation enthalpies by 0.05 eV per atom and volumes by 1.5% on average. Its competing phases and elements may have used any of our builds. Put on one zero, their energies agreed within 0.13 meV per atom in nine of ten, but about one magnetic run in fifty ended in another state."}, "notes": ["A learned potential took the relaxation's first steps, and DFT finished it. No distortion of lower symmetry was looked for, except any that an order of spins or orbitals brings, so the crystal may be unstable against one.", "The hull is built from a list of measured and predicted phases of these elements, in the same method. Most of those were relaxed by a learned potential and then loosely by DFT, which in a few left the potential's cell as it was.", "In our tests the cohesive energies of 22 transition metals missed by 0.4 eV per atom on average, and a compound carries its elements' errors in proportion.", "The states at the Fermi level are averaged over about 0.1 eV.", "A label such as Pd1 counts that element's sites, in the structure's order.", "The formation energy is relative to bcc Mo, fcc Pd (ferromagnetic in r²SCAN, unlike the real metal; the moments lower that metal by about 10 meV per Pd atom) and fcc Cu."], "values": {"formation_energy_eV_per_atom": -0.082, "energy_above_hull_meV_per_atom": 15, "cohesive_energy_eV_per_atom": 4.35, "band_gap_eV": 0.0, "states_at_fermi_level_per_eV_per_atom": 0.64, "unenhanced_sommerfeld_coefficient_mJ_per_K2_per_mol_of_atoms": 1.51, "density_g_per_cm3": 11.41, "volume_Å3_per_atom": 14.51, "magnetic_order": "none", "dimensions_of_bonding": 3, "is_polar": false, "nearest_neighbours_Å": {"Mo–Pd": 2.72, "Pd–Pd": 2.72, "Pd–Cu": 2.75}, "neighbours": {"Mo": "12 Pd (8 at 2.72 and 4 at 2.75 Å) [cuboctahedron]", "Pd1": "8 Pd at 2.72 Å and 4 Mo at 2.75 Å [cuboctahedron]", "Pd2": "4 Cu at 2.75 Å and 8 Pd at 2.75 Å [cuboctahedron]", "Pd3": "2 Mo at 2.72 Å, 8 Pd (2 at 2.72 and 6 at 2.75 Å) and 2 Cu at 2.75 Å [cuboctahedron]", "Cu": "12 Pd at 2.75 Å [cuboctahedron]"}, "shortest_distances_of_other_pairs_Å": {"Mo–Cu": 3.84, "Mo–Mo": 3.89, "Cu–Cu": 3.89}, "lowest_mixture_of_other_formulas": [{"formula": "MoPd8", "space_group": "I4/mmm", "share_of_atoms": 0.562, "formation_energy_eV_per_atom": -0.092, "structure_is_from": "Alexandria"}, {"formula": "PdCu", "space_group": "Pm-3m", "share_of_atoms": 0.25, "formation_energy_eV_per_atom": -0.124, "structure_is_from": "the Materials Project"}, {"formula": "MoPd2", "space_group": "Immm", "share_of_atoms": 0.188, "formation_energy_eV_per_atom": -0.079, "structure_is_from": "the Materials Project"}], "energy_above_that_mixture_meV_per_atom": 15}, "structure": {"cell": {"a": 3.887, "c": 7.686}, "sites": [["Mo", "1a", 0, 0, 0], ["Pd", "1c", 0.5, 0.5, 0], ["Pd", "1d", 0.5, 0.5, 0.5], ["Pd", "4i", 0, 0.5, 0.2469], ["Cu", "1b", 0, 0, 0.5]], "relaxed_in": "r²SCAN", "before_relaxation": {"source": "a calculated one from the Alexandria database", "space_group": "P4/mmm", "cell": {"a": 3.932, "c": 7.756}, "sites": [["Mo", "1a", 0, 0, 0], ["Pd", "1c", 0.5, 0.5, 0], ["Pd", "1d", 0.5, 0.5, 0.5], ["Pd", "4i", 0, 0.5, 0.2466], ["Cu", "1b", 0, 0, 0.5]]}}, "notes_on_the_results": {"notes": ["Another structure of this formula, one built by analogy with a form of TiPd₆Cu, in space group P4/mmm too but with its atoms arranged differently, lies 13 meV per atom below the crystal. That structure has a formation energy of −0.095 eV per atom and 14.5 Å³ per atom, and is listed with 8 atoms in its primitive cell. On its own mesh of k-points, that structure's gap is zero in r²SCAN.", "No lower state came from starting with parallel or opposed spins."]}, "run_times": {"relaxation_and_ground_state": ["The learned potential PET-MAD, first guess at the structure, which DFT may not use (8 atoms): 9 s on 4 vCPUs (AMD EPYC).", "r²SCAN single point, 12 runs: from 7 s (8 atoms, 294 k-points, light settings) to 38 s (16 atoms, 150 k-points, spin-polarised, light settings) on 4 vCPUs (AMD EPYC), summing to 3.4 min.", "r²SCAN single point (16 atoms, 192 k-points, spin-polarised, light settings): 15 s on 16 vCPUs (Intel Xeon).", "r²SCAN relaxation (8 atoms, 384 k-points, 5 steps): 15 s on 4 vCPUs (AMD EPYC).", "r²SCAN single point with band energies (8 atoms, 384 k-points, bands at 175 k-points): 16 s on 4 vCPUs (AMD EPYC).", "Together these used 20 vCPU-minutes."]}}